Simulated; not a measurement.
{"formula": "Ni2PtAl3", "space_group": "P4/mmm", "property": "plasma frequency and Fermi velocity", "method": {"name": "r²SCAN", "program": "The DFT code and BoltzTraP2 26.3.1", "known_error": "In our tests on 28 metals, its plasma frequencies missed the measured ones by 13% in the median and were mostly too high, most of all in the magnets Fe and FeSn, at 1.7 and 2.6 times the measured."}, "notes": ["BoltzTraP2 interpolated the bands from 11616 irreducible k-points. The sums over the Fermi surface are at 300 K, without spin–orbit coupling. The plasma frequency is Drude's, unscreened. All electrons are taken to have one mean free path λ, which isn't calculated. Correlations that make electrons heavier are left out."], "caution": "The crystal's structure or ground state is in some doubt; see the notes after the results.", "values": {"plasma_frequency_eV": 6.63, "rms_fermi_velocity_1e5_m_per_s": 7.6, "resistivity_times_mean_free_path_1e-16_ohm_m2": 8.72, "lowest_plasma_frequency_eV": 6.12, "highest_plasma_frequency_eV": 6.87, "resistivity_times_mean_free_path_along_best_axis_1e-16_ohm_m2": 8.04, "resistivity_times_mean_free_path_along_worst_axis_1e-16_ohm_m2": 10.5}, "structure": {"cell": {"a": 2.929, "c": 8.834}, "sites": [["Ni", "2g", 0, 0, 0.3405], ["Pt", "1a", 0, 0, 0], ["Al", "1d", 0.5, 0.5, 0.5], ["Al", "2h", 0.5, 0.5, 0.1851]], "relaxed_in": "r²SCAN", "starting_structure": "a calculated one from the Materials Project"}, "ground_state": {"method": "r²SCAN", "program": "dft", "energy_above_hull_meV_per_atom": 48, "magnetic_order": "none"}, "notes_on_the_results": {"notes": ["The plasma frequency is 6.87 eV in the ab plane and 6.12 along c, with a root mean square of 6.63. On their own k-mesh, these sums have 0.37 states per eV and atom at the Fermi level.", "The resistivity times λ is 8.04 × 10⁻¹⁶ Ω m² in the ab plane and 10.5 along c, with a harmonic mean of 8.72.", "The remaining notes are on the crystal's structure and ground state.", "Another structure of this formula, one from Alexandria in space group P-3m1, lies 15 meV per atom below the crystal."]}, "run_times": {"this_property": ["r²SCAN single point with band energies, 7 runs (6 atoms, 588 k-points): from 11 s (bands at 105 k-points) to 30 s (bands at 320 k-points) on 4 vCPUs (Intel Xeon), summing to 2.0 min.", "r²SCAN single point with band energies, 10 runs (6 atoms, 588 k-points): from 9 s (bands at 612 k-points) to 25 s (bands at 2,116 k-points) on 16 vCPUs (Intel Xeon), summing to 2.5 min.", "BoltzTraP2, band interpolation and Boltzmann transport, 4 runs (6 atoms, 4 bands): from 9 s (105 irreducible k-points) to 21 s (1,598 irreducible k-points) on 4 vCPUs (AMD EPYC), summing to 54 s.", "BoltzTraP2, band interpolation and Boltzmann transport, 2 runs (6 atoms, 4 bands): 71 s (4,232 irreducible k-points) and 13 min (11,616 irreducible k-points) on 32 vCPUs (AMD EPYC).", "Together these used 8.6 vCPU-hours."]}}